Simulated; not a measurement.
{"formula": "Lu2SiO5", "space_group": "C2/c", "property": "point defect", "of": {"defect": "Lu vacancy", "site": ["Lu", "8f", 0.0371, 0.2438, 0.4675]}, "method": {"name": "r²SCAN supercell at one k-point, searched from several starting structures in PBEsol, corrected for its size, and set against HSE06's band edges", "program": "VASP 6.6.1, with our DFT code for the band edges and the permittivity, and pydefect 0.10.1 for the correction"}, "notes": ["Each charge's spin was chosen at a k-point that splits degenerate levels, and in PBEsol unless another came close there, so a higher one may be the true one. Only the nearest neighbours are listed, so longer bonds may be left out.", "The remaining notes are on the crystal's structure and ground state.", "The gap in r²SCAN is typically 20 to 30% too narrow, by our tests."], "caution": "Some of these results are doubtful; see the notes after them.", "values": {"stable_charges": null, "transition_levels": null, "formation_energy_with_fermi_level_at_valence_band_top_eV": null, "formation_energy_with_fermi_level_in_mid_gap_eV": null}, "structure": {"cell": {"a": 14.256, "b": 6.641, "c": 10.225, "beta": 122.16}, "sites": [["Lu", "8f", 0.0371, 0.2438, 0.4675], ["Lu", "8f", 0.1408, 0.1225, 0.8371], ["Si", "8f", 0.1823, 0.4076, 0.3067], ["O", "8f", 0.0177, 0.0969, 0.8976], ["O", "8f", 0.0889, 0.4918, 0.1367], ["O", "8f", 0.1203, 0.2108, 0.325], ["O", "8f", 0.2018, 0.1502, 0.6769], ["O", "8f", 0.202, 0.4281, 0.9367]], "relaxed_in": "r²SCAN", "starting_structure": "a measured one from the Crystallography Open Database"}, "ground_state": {"method": "r²SCAN", "program": "our DFT code", "energy_above_hull_meV_per_atom": 0, "magnetic_order": "none"}, "notes_on_the_results": {"notes": ["Charges from +3 to −3 were calculated, in a supercell of 96 atoms whose images lie 10.2 Å apart. There, at one mean-value k-point, away from Γ, VASP relaxed 51 defect structures with PBEsol, and then, with r²SCAN, the best at each charge that the defect held. A relaxation stops, often at its first step in the second functional, once it is predicted to gain under 4 meV more in the first or 8 meV in the second, and that gain is counted. One that runs out of steps may have up to 50 meV left. The size correction (after Kumagai and Oba) uses a static permittivity of 9.4 to 12.2 by axis. Of two sites it is on the one that is lowest at a charge of −3, by 0.14 eV in PBEsol. Its other charges were started only there, and on another site its levels may differ.", "The band edges are HSE06's, by our DFT code, 6.3 eV apart. Aligned by the mean electrostatic potential, HSE06's valence-band top lies 0.91 eV below r²SCAN's, and its conduction-band bottom 0.32 eV above r²SCAN's, whose gap is 5.02 eV with the supercell's settings. Unless it is said below, a deep level stays put while those edges move, so its depth changes by that edge's shift.", "The defect's levels aren't settled, since r²SCAN puts Lu's 4f levels so high that they make much of the valence-band top, and would take a hole that belongs elsewhere.", "What follows is what came out all the same, and none of it is settled. As the Fermi level rises through the gap, the defect's charge goes from +3 to +2, then +1, then 0, then −1, then −2, then −3. (+3/+2) lies 0.10 eV above the valence-band top and 6.15 eV below the conduction-band bottom. (+2/+1) lies 1.18 eV above the valence-band top and 5.07 eV below the conduction-band bottom. (+1/0) lies 1.25 eV above the valence-band top and 5.01 eV below the conduction-band bottom. (0/−1) lies 1.59 eV above the valence-band top and 4.66 eV below the conduction-band bottom. (−1/−2) lies 1.68 eV above the valence-band top and 4.57 eV below the conduction-band bottom. (−2/−3) lies 2.35 eV above the valence-band top and 3.90 eV below the conduction-band bottom.", "At a charge of −3, its 6 nearest O (at first 2.15 to 2.34 Å away) move by 0.1 to 0.4 Å outwards. At a charge of −2, with one unpaired electron and 68% of the atoms' spin on one O, its 6 nearest O (at first 2.15 to 2.34 Å away) move by 0.2 to 0.4 Å outwards. At a charge of −1, its 6 nearest O (at first 2.15 to 2.34 Å away) move by up to 0.4 Å outwards and 0.1 Å inwards, and two O have formed a bond of 1.53 Å. At a charge of 0, with one unpaired electron and 90% of the atoms' spin on two O, one O atom nearby moves 1.1 Å, and then has 1 O at 1.34 Å. At a charge of +1, with two unpaired electrons and 83% of the atoms' spin on two O, one O atom nearby moves 1.4 Å towards the site, and then has 1 O at 1.25 Å, while one other O atom moves 0.8 Å towards the site.", "Formation energy, not settled: 2.24 eV with the Fermi level in mid-gap (3.48 eV at the valence-band top and −7.14 eV at the conduction-band bottom), under the conditions of growth that favour the defect most, with a chemical potential, counted from the element at 0 K, of −8.14 eV for Lu, in equilibrium with O₂ gas at 1000 K and 1 bar and solid Lu₂Si₂O₇ from the Materials Project. Under the conditions that favour it least, it costs 5.73 eV more. Where the energy is below zero, the defect would form until it had moved the Fermi level.", "At a charge of −2 the defect can capture an electron from the conduction-band bottom, which frees 3.90 eV. Its luminescence isn't settled, since its levels aren't, so these numbers are only for information. The atoms then move, by 3.4 amu^½ Å in mass-weighted distance, and give 1.25 eV to phonons, so the emission peaks at 2.66 eV. Of that relaxation, 0.38 eV is the correction for the cell's size, mostly for the ions' polarisation beyond it. The motion and its forces are only those within the cell. By the forces that set off that motion, the phonons' mean energy is 52 meV, and so the Huang–Rhys factor is 24. That makes the band 0.60 eV wide at half its height in the cold, and 0.69 eV at 300 K. The two states' parabolas cross 1.4 eV up, which is the classical barrier to capture without light. Any error in HSE06's gap passes into these energies.", "At a charge of −1 or above, the vacancy's holes can bond the anions around it in many ways. So further starting structures brought those anions together, or moved one towards the empty site. The most promising new structures, if any, were also relaxed in r²SCAN, and count where it finds them clearly lower. A still lower one isn't ruled out. That near the valence-band top, and at so high a charge, (+3/+2) may not lie in the gap at all, given the error of the correction for the cell's size.", "The remaining notes are on the crystal's structure and ground state.", "An estimate puts this formula's other structure higher. It rests on a stored DFT result in our DFT code's r²SCAN."], "on_the_method": {"known_error": "This sort of defect wasn't checked systematically, but donors' levels deeper than 0.1 eV were 0.4 eV from measured ones on average, and anion vacancies' 0.6 eV; formation energies were 0.5 eV off for Schottky and Frenkel pairs, nearly all in halides, and a like calculation of neutral oxygen vacancies was 0.8 eV off."}}, "run_times": {"this_property": ["Our DFT code, r²SCAN single point (32 atoms, 30 k-points): 24 s on 4 vCPUs (AMD EPYC).", "Our DFT code, HSE06 single point (32 atoms, 16 k-points): 1.9 min on 16 vCPUs (AMD EPYC).", "Our DFT code, r²SCAN single point with band energies (32 atoms, 60 k-points, bands at 4 k-points): 16 s on 16 vCPUs (AMD EPYC).", "Our DFT code, r²SCAN DFPT Γ-point phonons, permittivity and Born charges with their ground state (32 atoms, 30 k-points, further k-points of its own for the field's response): 1.9 min on 16 vCPUs (AMD EPYC).", "pydefect, finite-size charge corrections, 59 runs: 2 to 4 s each on 4 vCPUs, summing to 2.8 min.", "Its runs, timed or not, include those on the perfect crystal, and any on an element, but not those behind its hull of competing phases."]}}